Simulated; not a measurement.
{"title": "an adsorbed RuF₃ taking F from the terrace, and leaving as RuF₄, on RuAl(110) with 9 F on the cell's terrace", "sort": "a metal adatom's uptake of a ligand, and its desorption", "process": "chemical etching, by neutral molecules or atoms in a vacuum, with no ions, light or solvent", "equation": "*RuF₃ + *F → RuF₄(g)", "notation": "A star marks an atom or group that is bound to the metal, and (g) one molecule in the gas. The adatom is written with every ligand that touches it, whether or not that also touches the terrace.", "surface": "RuAl(110), with one Ru adatom as *RuF₃, and 9 further F on the terrace in each cell (9.0 per nm²). A learned potential relaxed 240 arrangements, and DFT 3 of the lowest that have just those ligands on the adatom, a further F near it and a whole terrace. The lowest that kept those ligands and the terrace in DFT is used, and another form may be lower.", "series": [{"series": "A metal's adatom takes a ligand from the terrace and desorbs (the element that it takes: F; the atoms of that element that it already has: 3; its other ligands, which are O atoms: 0; the atoms of that element on the cell's terrace: 9)", "what_changes": "the metal and its face", "here": "Ru on RuAl(110)"}, {"series": "A metal's adatom takes a ligand from the terrace and desorbs (the metal and its face: Ru on RuAl(110); the element that it takes: F; its other ligands, which are O atoms: 0; the atoms of that element on the cell's terrace: 9)", "what_changes": "the atoms of that element that it already has", "here": 3}, {"series": "A metal's adatom takes a ligand from the terrace and desorbs (the metal and its face: Ru on RuAl(110); the element that it takes: F; the atoms of that element that it already has: 3; its other ligands, which are O atoms: 0)", "what_changes": "the atoms of that element on the cell's terrace", "here": 9}], "method": {"slab": "The slab was cut from the bulk crystal, with 4 atomic layers. The lowest 2 are held at the bulk's places. For this record DFT relaxed all but the 32 held atoms of the slab's 77 (Al₃₂Ru₃₃F₁₂), in a periodic cell of 11.91 by 10.31 Å at 125° (1.00 nm²) that is 22.5 Å high.", "dft": "Plane-wave PAW DFT, with a cutoff of 570 eV (around which the plane waves fade out), a 3×3 mesh of k-points centred on Γ, Gaussian smearing of 0.2 eV and a dipole correction. Each gas is one molecule in a box, at the same cutoff. Structures were converged on r²SCAN+rVV10's own forces, to 0.03 eV/Å unless a doubt says otherwise, by our optimiser, in which a learned potential only chooses the next point. Each energy is then a single point with a search for lower electronic states, magnetic ones included. The values in rev-vdW-DF2 and RPBE are such single points on r²SCAN+rVV10's structures, and not those methods' own minima or saddles. RPBE has no dispersion term, so can put a state that dispersion binds, as it does a large adsorbed molecule, far too high.", "search": "Paths were searched with the potential PET-MAD (PET-MAD-S 1.6, learned from r²SCAN without spin), with D3(BJ) added. From 8 choices of reacting atoms it relaxed 376 poses with the bonds half made, tried to climb from 0 of them to saddles, and drove the bonds from 40 other starts, and found 40 paths, repeats included. The choices were of these sorts: with F pulled along the terrace; with F pulled off the terrace. 7 of the lowest paths were then tried in DFT. The record gives the lowest, preferring those without side reactions. Each saddle has a negative curvature in DFT, and was followed down on both sides. A lower path, or another reaction altogether, may exist. Beside those counts, a second search from 42 new starts, with another learned potential, offered DFT no further path.", "zero_point_terms": "They are harmonic, from the vibrations of 9 atoms at and around the reacting bonds, with all the others held.", "warnings": "The optimiser's points go through the program's interface for dynamics, which can warn of a trajectory's energy whenever the search jumps to an unrelated structure. A real change of electronic state at a given structure shows against its single point, and is then listed as a doubt."}, "known_errors": ["This sort of step hasn't been checked against measurements. In a related check of 14 measured bonds of H, O, Cl and I atoms to metals, r²SCAN+rVV10 overbound by a mean 12% (28% in the four with a halogen), where RPBE erred by 5%.", "In 25 such steps whose site and path were searched again, from other seeds and harder, the barrier moved by a mean 0.09 eV (16%). It fell by 0.1 to 0.2 eV in four, and rose by 0.1 to 0.5 eV in six. ", "Energies are electronic ones, extrapolated to no smearing, with no zero-point, thermal or entropy terms and no spin–orbit coupling. They hold for this slab and coverage, and the slab's size wasn't varied for this case.", "The adatom stands for one that a step edge, an ion or earlier etching has supplied, and the cost of making it isn't included. Real metals often etch through a thicker reacted layer, or as dimers and trimers, which weren't calculated."], "doubts": ["The leaving molecule has an open shell, for which semilocal DFT without spin–orbit coupling is less sure. That bears only on the energies to the gas.", "Some of these results are doubtful; see the notes after them."], "reacting_bonds": {"mechanism_searched": "The adatom binds one more F, which may also stay bound to the terrace. The path ends at the adsorbed RuF₄, if that has a minimum, and the desorption is then given only as an energy.", "bonds_to_form": ["Ru65–F71"], "bonds_free_to_break_or_stay": ["Ru52–F71"]}, "outcome": "One saddle was found on the path. The step's largest rise is from the path's start to the products apart. The terrace also rebuilds, with Al57 and Al60 moving by over 1.1 Å, and the path's values include that. At the path's end the new ligand is on 1 terrace atom.", "values": [{"quantity": "barrier, with further reactions", "definition": "The energy of the saddle less that of the path's start. It isn't that of the equation as written, since other bonds have changed too (in the path's start, Ru65–F66 parted).", "eV": {"r²SCAN+rVV10": 1.66, "rev-vdW-DF2": 1.81, "RPBE": 1.79}, "agreement": "The slab's 2 methods with dispersion span 0.15 eV, or 9% of r²SCAN+rVV10's value.", "zero_point_term_to_add_eV": {"r²SCAN+rVV10": -0.01}}, {"quantity": "reverse barrier, on a path with further reactions", "definition": "The energy of the saddle less that of the path's end.", "eV": {"r²SCAN+rVV10": 0.11, "rev-vdW-DF2": 0.28, "RPBE": 0.17}, "agreement": "The slab's 2 methods with dispersion span 0.17 eV, or 155% of r²SCAN+rVV10's value.", "zero_point_term_to_add_eV": {"r²SCAN+rVV10": -0.04}}, {"quantity": "largest rise, with further reactions", "definition": "Each method's own largest rise from one state to a later one, between the reactants and the products, among the states that it calculated. In r²SCAN+rVV10 it's from the path's start to the products apart. It isn't that of the equation as written, since other bonds have changed too (in the path's start, Ru65–F66 parted).", "eV": {"r²SCAN+rVV10": 5.88, "rev-vdW-DF2": 5.56, "RPBE": 3.85}, "agreement": "The slab's 2 methods with dispersion span 0.32 eV, or 5% of r²SCAN+rVV10's value.", "zero_point_term_to_add_eV": {"r²SCAN+rVV10": -0.03}}, {"quantity": "reaction energy", "definition": "The energy of the products apart less that of the surface before the step. It's negative where the step releases energy. The surface after is the lowest of 6 relaxed forms.", "eV": {"r²SCAN+rVV10": 4.92, "rev-vdW-DF2": 4.74, "RPBE": 2.82}, "agreement": "The slab's 2 methods with dispersion agree on the sign, and span 0.18 eV, or 4% of r²SCAN+rVV10's value. RPBE, without dispersion, has the same sign as r²SCAN+rVV10.", "zero_point_term_to_add_eV": {"r²SCAN+rVV10": -0.05}}, {"quantity": "reaction energy before anything leaves", "definition": "The energy of the path's end less that of the surface before the step. The path's end may not be the adsorbed product's lowest form.", "eV": {"r²SCAN+rVV10": 0.58, "rev-vdW-DF2": 0.71, "RPBE": 0.6}, "agreement": "The slab's 2 methods with dispersion agree on the sign, and span 0.13 eV, or 22% of r²SCAN+rVV10's value. RPBE, without dispersion, has the same sign as r²SCAN+rVV10.", "zero_point_term_to_add_eV": {"r²SCAN+rVV10": 0.0}}, {"quantity": "desorption energy of what leaves", "definition": "The energy of the products apart less that of the path's end. It includes the surface's relaxation afterwards, and no barrier to it was searched for. The path's end may not be the adsorbed product's lowest form.", "eV": {"r²SCAN+rVV10": 4.34, "rev-vdW-DF2": 4.02, "RPBE": 2.22}, "agreement": "The slab's 2 methods with dispersion agree on the sign, and span 0.32 eV, or 7% of r²SCAN+rVV10's value. RPBE, without dispersion, has the same sign as r²SCAN+rVV10.", "zero_point_term_to_add_eV": {"r²SCAN+rVV10": -0.05}}, {"quantity": "reaction energy to the lowest adsorbed product found", "definition": "The energy of the lowest adsorbed product found, less that of the surface before the step. It came from a later check, which compared the minima that DFT had already met with any new ones that a learned potential proposed and DFT relaxed. No path to it is given. In it the adatom is on 1 terrace atom, and has F at 2.04 Å (on 1 terrace atom), F at 2.04 Å (on 1 terrace atom), F at 2.04 Å (on 1 terrace atom) and F at 2.04 Å (on 1 terrace atom).", "eV": {"r²SCAN+rVV10": -0.18, "rev-vdW-DF2": 0.02, "RPBE": -0.06}, "agreement": "The slab's 2 methods with dispersion lie on both sides of zero, and span 0.20 eV, or 111% of r²SCAN+rVV10's value. RPBE, without dispersion, has the same sign as r²SCAN+rVV10."}, {"quantity": "desorption energy from the lowest adsorbed product found", "definition": "The energy of the products apart less that of this adsorbed product. No barrier to it was searched for.", "eV": {"r²SCAN+rVV10": 5.1, "rev-vdW-DF2": 4.72, "RPBE": 2.89}, "agreement": "The slab's 2 methods with dispersion agree on the sign, and span 0.38 eV, or 7% of r²SCAN+rVV10's value. RPBE, without dispersion, has the same sign as r²SCAN+rVV10."}], "notes": ["Where two minima follow each other on the path, the saddle between them wasn't located. They can differ in conformation or in bonding.", "In the surface after the step the other adsorbed F atoms are in the lowest arrangement that was relaxed for this record, so the energies to the gas include their rearranging.", "rev-vdW-DF2's values are less sure, since the program warned of the saddle (unconfirmed state).", "In rev-vdW-DF2 the atoms' moments differ much from r²SCAN+rVV10's in the surface before the step, the path's start, the saddle, the path's end and the surface after the step.", "RPBE's values are less sure, since the program warned of the saddle (unconfirmed state).", "In RPBE the atoms' moments differ much from r²SCAN+rVV10's in the surface before the step, the path's start, the saddle, the path's end and the surface after the step."], "states": {"about": "All of these are r²SCAN+rVV10's, unless a key names another method. An atom's number is its place in the cell, and a bonded neighbour is any atom within about 1.3 times the sum of the covalent radii, which at a saddle can be a mere contact. Energies count from the surface before the step, with any arriving gas far away. An imaginary wavenumber is from DFT's curvature along a direction that the optimiser's model gave, so its size is a lower limit. Atoms' moments are Hirshfeld's. Where a molecule has no bound empty level, its LUMO is a state of its box. A d band's centre is taken from 10 eV below the Fermi level to 5 eV above. The dipole is the whole cell's, and is positive where its positive end is on top.", "in_order": [{"state": "the surface before the step", "is": "a minimum", "energy_eV": 0.0, "lengths_Å": {"Ru65–F71": 3.89, "Ru52–F71": 2.26}, "bonded_neighbours_Å": {"Ru52": "F71 2.26, Al44 2.45, Al63 2.50, Al42 2.53, Al58 2.53, Al60 2.69, Al57 2.75, Ru54 2.66, Ru36 2.73, Ru37 2.77", "Ru65": "F66 1.85, F68 2.05, F67 2.05, Ru49 2.36, Ru55 2.36, Al63 2.77, Al62 2.81", "F71": "Al57 1.75, Ru52 2.26"}, "bader_charges_e": {"Ru52": -1.29, "Ru65": 0.88, "F71": -0.82}, "moments_muB": {"cell": -1.24, "Ru52": -0.37, "Ru65": -0.22, "F71": -0.02}, "work_function_eV": 6.36, "d_band_centres_from_the_fermi_level_eV": {"Ru52": -1.52, "Ru65": -1.82}, "cell's_moment_by_method_muB": {"r²SCAN+rVV10": 1.2, "rev-vdW-DF2": 0.0, "RPBE": 0.0}, "dipole_e_Å": -0.85}, {"state": "the path's start", "is": "a minimum", "energy_eV": -0.97, "lengths_Å": {"Ru65–F71": 3.88, "Ru52–F71": 2.36}, "bonded_neighbours_Å": {"Ru52": "F71 2.36, Ru37 2.50, Ru54 2.63, Ru36 2.94, Ru50 3.02, Al44 2.50, Al42 2.52, Al58 2.56, Al63 2.60, Al57 2.89", "Ru65": "F67 2.05, F68 2.06, Ru55 2.38, Ru49 2.41, Al62 2.81, Al63 2.83", "F71": "Al57 1.74, Ru52 2.36"}, "bader_charges_e": {"Ru52": -1.05, "Ru65": 0.65, "F71": -0.85}, "moments_muB": {"cell": -3.04, "Ru52": -0.38, "Ru65": -1.44, "F71": 0.0}, "work_function_eV": 5.63, "dipole_e_Å": -0.44, "other_bonds_since_the_reactants": "Al60–F66 formed, and Ru35–Al58, Ru37–Al60, Ru39–Al60, Al42–Al58, Al45–Al60, Ru52–Al60, Ru53–F77, Ru54–Al60 and 3 more parted"}, {"state": "the saddle", "is": "a saddle", "energy_eV": 0.69, "lengths_Å": {"Ru65–F71": 2.8, "Ru52–F71": 3.87}, "angles_deg": {"Ru52–F71–Ru65": 86}, "imaginary_wavenumber_per_cm": 151, "bonded_neighbours_Å": {"Ru52": "Al44 2.46, Al63 2.49, Al42 2.63, Al57 2.70, Al58 2.84, Al60 2.87, Ru36 2.47, Ru54 2.56, Ru37 3.00", "Ru65": "F67 2.05, F68 2.07, F66 2.33, Ru55 2.43, Ru49 2.48, Al63 2.71, Al62 2.88", "F71": "Al57 1.68"}, "bader_charges_e": {"Ru52": -1.39, "Ru65": 0.77, "F71": -0.87}, "moments_muB": {"cell": -3.42, "Ru52": -0.7, "Ru65": -1.49, "F71": -0.01}, "work_function_eV": 5.81, "dipole_e_Å": -0.55, "other_bonds_since_the_reactants": "Ru55–F66 formed, and Ru36–Al57, Ru38–Al57, Al41–Al57, Ru51–F76, Al61–F73 and Ru65–F66 parted"}, {"state": "intermediate 1", "is": "a minimum", "energy_eV": 0.62, "lengths_Å": {"Ru65–F71": 2.6, "Ru52–F71": 3.92}, "other_bonds_since_the_reactants": "Ru55–F66 and Al57–Ru65 formed, and Ru36–Al57, Ru38–Al57, Al41–Al57, Ru51–F76 and Al61–F73 parted"}, {"state": "the path's end", "is": "a minimum", "energy_eV": 0.58, "lengths_Å": {"Ru65–F71": 2.14, "Ru52–F71": 3.92}, "bonded_neighbours_Å": {"Ru52": "Al44 2.46, Al63 2.49, Al42 2.61, Al57 2.64, Al58 2.77, Al60 2.80, Ru36 2.53, Ru54 2.57, Ru37 3.00", "Ru65": "F66 1.97, F67 2.03, F68 2.11, F71 2.14, Ru55 2.54, Ru49 2.56, Al63 2.64, Al62 3.09", "F71": "Al57 1.78, Ru65 2.14"}, "bader_charges_e": {"Ru52": -1.54, "Ru65": 0.91, "F71": -0.82}, "moments_muB": {"cell": -1.79, "Ru52": -0.66, "Ru65": -0.05, "F71": 0.0}, "work_function_eV": 5.58, "dipole_e_Å": -0.42, "other_bonds_since_the_reactants": "Ru55–F66 formed, and Ru36–Al57, Ru38–Al57, Al41–Al57 and Al61–F73 parted"}, {"state": "the surface after the step", "is": "a minimum", "bonded_neighbours_Å": {"Ru52": "F77 2.31, F74 2.40, Al60 2.54, Al44 2.55, Al42 2.55, Al57 2.58, Al63 2.62, Al58 2.71, Ru36 2.89, Ru37 2.92, Ru50 2.94, Ru54 2.95"}, "bader_charges_e": {"Ru52": -1.3}, "moments_muB": {"cell": -0.73, "Ru52": -0.04}, "work_function_eV": 5.36, "cell's_moment_by_method_muB": {"r²SCAN+rVV10": 0.7, "rev-vdW-DF2": 0.0, "RPBE": 0.0}, "dipole_e_Å": -0.29}, {"state": "the leaving gas", "is": "a molecule of RuF₄", "lengths_Å": {"Ru65–F71": 1.85}, "bonded_neighbours_Å": {"Ru65": "F66 1.85, F67 1.85, F68 1.85, F71 1.85", "F71": "Ru65 1.85"}, "bader_charges_e": {"Ru65": 2.17, "F71": -0.54}, "moments_muB": {"molecule": 4.0, "Ru65": 3.05, "F66": 0.24, "F67": 0.24, "F68": 0.24}, "homo_lumo_gap_eV": {"r²SCAN+rVV10": 1.55}}]}, "structures": {"about": "Positions in Å of the reacting groups and the atoms that hold them, with the vacuum along +z. The minima and saddles are r²SCAN+rVV10's. The slab is periodic in its plane, so two bonded atoms may be printed a cell apart.", "the path's start": "Ru49 2.83 4.31 12.16; Ru52 3.04 8.63 12.07; Ru55 -0.08 4.12 12.16; Al57 4.51 6.18 12.50; Al60 -1.62 2.77 14.07; Al62 1.57 2.05 12.37; Al63 1.47 6.59 12.40; Ru65 1.34 4.29 14.05; F66 -0.86 3.63 15.31; F67 1.25 6.33 14.16; F68 1.46 2.24 14.16; F71 3.88 7.21 13.76", "the saddle": "Ru49 2.94 4.41 12.13; Ru52 3.19 8.09 12.07; Ru55 -0.02 4.24 12.34; Al57 4.20 6.07 13.55; Al60 -1.57 2.22 12.56; Al62 1.51 2.11 12.32; Al63 1.35 6.48 12.58; Ru65 1.56 4.31 14.19; F66 -0.70 3.76 14.23; F67 1.25 6.33 14.37; F68 1.50 2.24 14.10; F71 3.73 5.80 15.14", "the path's end": "Ru49 2.84 4.42 12.02; Ru52 3.18 8.13 12.08; Ru55 0.05 4.26 12.39; Al57 4.30 6.04 13.26; Al60 -1.55 2.20 12.42; Al62 1.52 2.12 12.34; Al63 1.36 6.54 12.68; Ru65 1.70 4.49 14.31; F66 -0.22 4.07 14.46; F67 1.34 6.48 14.49; F68 1.68 2.39 14.09; F71 3.64 5.29 14.74"}, "notes_on_the_results": {"doubts": ["Another form of this site rearranged as DFT relaxed it, and ended 0.41 eV below the one that is used.", "In r²SCAN+rVV10 this slab is slightly lower with weak magnetic moments, which may be an artefact of the functional.", "The program warned of the electronic state or energy of the lowest adsorbed product (unconfirmed state).", "By the path's start, Ru65–F66 parted too. The equation doesn't show that, and the energies include it.", "By the saddle, Ru51–F76 parted too. The equation doesn't show that, and the energies include it.", "At the saddle none of the step's own bonds is clearly forming or breaking: each is either well beyond a bond's length or little changed by the unstable mode, in which F66 moves most. So it's either a very loose saddle or that of another motion on the way, such as a group's turning. Values that rest on it are this path's, and a better path may lie lower.", "The single point of the path's start has a force of 0.21 eV/Å, where the run that made its structure had 0.02.", "The program warned of the electronic state or energy of the path's start (changed order, unconfirmed state).", "The program warned of the electronic state or energy of intermediate 1 (unconfirmed state).", "The program warned of the electronic state or energy of the path's end (unconfirmed state)."]}, "run_times": ["search for an adatom's site with the learned potential PET-MAD and D3(BJ), 2 runs (77 atoms): 604 to 936 s each on 16 vCPUs (AMD EPYC, Intel Xeon).", "r²SCAN+rVV10 relaxation, with the learned potential PET-MAD choosing the steps, 17 runs (72 to 77 atoms): 302 to 2,469 s each on 16 vCPUs (AMD EPYC, AMD EPYC 9755, Intel Xeon, Intel Xeon 6975P-C).", "r²SCAN+rVV10 single point, with a search for lower electronic states, 21 runs (72 to 77 atoms): 945 to 4,423 s each on 16 vCPUs (AMD EPYC, AMD EPYC 9755, Intel Xeon, Intel Xeon 6975P-C).", "r²SCAN+rVV10 relaxations of a molecule in the DFT code, from several shapes and spins (5 atoms): 1,637 s on 8 vCPUs (AMD EPYC).", "starts for a second search with the learned potential PET-MAD and D3(BJ), 2 runs (77 atoms): 268 to 523 s each on 8 vCPUs (AMD EPYC, Intel Xeon).", "searches for saddles and their ends with a learned potential, and not DFT, 2 runs (77 atoms): 123 to 124 s each on one shared H100.", "single points on a second search's paths with the learned potential PET-MAD and D3(BJ), 2 runs (77 atoms): 255 to 267 s each on 4 vCPUs (AMD EPYC).", "search for the step's paths with the learned potential PET-MAD and D3(BJ), 2 runs (77 atoms): 1,123 to 2,258 s each on 16 vCPUs (AMD EPYC).", "r²SCAN+rVV10 search for saddles and their ends in the DFT code, with the learned potential PET-MAD choosing the steps (77 atoms): 20,679 s on 16 vCPUs (Intel Xeon).", "relaxations with the learned potential PET-MAD and D3(BJ) (72 atoms): 667 s on 8 vCPUs (AMD EPYC).", "r²SCAN+rVV10 relaxation of a molecule in the DFT code, with the learned potential PET-MAD choosing the steps, 2 runs (5 atoms): 95 to 134 s each on 8 vCPUs (AMD EPYC, Intel Xeon).", "r²SCAN+rVV10 single point of a molecule in the DFT code, with a search for lower electronic states, 2 runs (5 atoms): 27 to 43 s each on 8 vCPUs (AMD EPYC).", "rev-vdW-DF2 single point of a molecule in the DFT code, with a search for lower electronic states (5 atoms): 34 s on 8 vCPUs (AMD EPYC).", "RPBE single point of a molecule in the DFT code, with a search for lower electronic states (5 atoms): 21 s on 8 vCPUs (AMD EPYC).", "rev-vdW-DF2 single point, with a search for lower electronic states, 2 runs (77 atoms): 679 to 1,815 s each on 16 vCPUs (AMD EPYC 9755, Intel Xeon).", "RPBE single point, with a search for lower electronic states, 2 runs (77 atoms): 216 to 1,109 s each on 16 vCPUs (AMD EPYC, AMD EPYC 9755).", "rev-vdW-DF2 single points on 4 structures in the DFT code, with a search for lower electronic states (77 atoms): 3,830 s on 16 vCPUs (Intel Xeon).", "RPBE single points on 4 structures in the DFT code, with a search for lower electronic states (77 atoms): 1,865 s on 16 vCPUs (Intel Xeon).", "r²SCAN+rVV10 force constants by finite differences in the DFT code, 5 runs (72 to 77 atoms): 1,509 to 4,048 s each on 16 vCPUs (AMD EPYC, Intel Xeon).", "r²SCAN+rVV10 force constants by finite differences in the DFT code (5 atoms): 319 s on 8 vCPUs (AMD EPYC)."]}